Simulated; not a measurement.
{"formula": "KCuF3", "space_group": "I4/mcm", "property": "relaxed structure and ground state", "method": {"name": "rVV10", "program": "VASP 6.6.1", "in_general": "The crystal is relaxed with density functional theory in VASP, a plane-wave PAW code, using rVV10, a nonlocal van der Waals functional, with spin. DFT starts from a learned potential's guess (PET-MAD or PET-OMat) where that lies near the starting structure, and from the starting structure too where the guess goes far. A few collinear magnetic orders are tried wherever a moment survives, and the relaxation keeps the starting symmetry unless such an order lowers it. All this is at 0 K, for perfectly ordered crystals, without zero-point energy, spin–orbit coupling or a Hubbard U. VASP gives the energies, forces and stresses, and our own optimiser moves the atoms and the cell, with the stress corrected for the finite cutoff."}, "structure": {"cell": {"a": 5.849, "c": 7.952}, "sites": [["K", "4a", 0, 0, 0.25], ["Cu", "4d", 0, 0.5, 0], ["F", "4b", 0, 0.5, 0.25], ["F", "8h", 0.2342, 0.7342, 0]], "relaxed_in": "rVV10", "starting_structure": "a measured one from the Crystallography Open Database", "before_relaxation": {"space_group": "I4/mcm", "cell": {"a": 5.86, "c": 7.853}, "sites": [["K", "4a", 0, 0, 0.25], ["Cu", "4d", 0, 0.5, 0], ["F", "4b", 0, 0.5, 0.25], ["F", "8h", 0.223, 0.723, 0]]}}, "values": {"volume_Å3_per_atom": 13.6, "density_g_per_cm3": 3.9, "formation_energy_eV_per_atom": -2.265, "band_gap_eV": 0.28, "least_direct_gap_eV": 0.33, "magnetic_order": "antiferromagnetic", "net_spin_moment_μB_per_formula_unit": 0.0, "largest_atomic_spin_moment_μB": 0.61}, "measured": ["Measured at an unlisted temperature: a = 5.860 Å and c = 7.853 Å (Physics and Chemistry of Minerals 23, 141, 1996; COD 9006349). The relaxed volume is 0.9% larger. In the measured cell, the relaxed fractional coordinates put every atom within 0.10 Å of its measured place."], "notes_on_the_results": {"notes": ["Relaxed KCuF₃: space group I4/mcm, 10 atoms in the primitive cell, 13.60 Å³ per atom, 3.90 g/cm³", "Neighbours: K has 12 F (8 at 2.87 and 4 at 2.92 Å) [KF₁₂ cuboctahedron]. Cu has 6 F (2 at 1.94, 2 at 1.99 and 2 at 2.20 Å) [CuF₆ octahedron, uneven bonds]. F1 has 2 Cu at 1.99 Å (180° apart) and 4 K at 2.92 Å. F2 has 2 Cu at 1.94 and 2.20 Å (180° apart) and 4 K at 2.87 Å. The shortest K–Cu distance is 3.54 Å, K–K 3.98 Å and Cu–Cu 3.98 Å.", "Formation energy: −2.265 eV per atom, from bcc K (space group Im-3m), fcc Cu (space group Fm-3m) and F₂ molecules.", "Magnetism: antiferromagnetic, with no net moment. Spins are opposed in all of the Cu–Cu pairs at 3.98 Å and in none at 4.14 Å. The spins form alternating (001) layers, 4.0 Å apart. The pairs that F bridges at over 140° are Cu–F–Cu at 3.98 Å (180°), all opposed; and Cu–F–Cu at 4.14 Å (180°), all parallel. The moments within atomic spheres, whose radii are about 0.4 of each atom's shortest bond and so grow with it, are Cu ±0.61, F2 ±0.06 μB.", "This is the lowest state found from 11 collinear starts. On the structure relaxed from parallel spins, rougher runs with fewer k-points give the states these energies in meV per Cu, by the share of Cu–Cu pairs that are opposed: half at 4.06 Å (0.5 μB on Cu), −4.3; this order (1/3 at 4.06 Å), −1.7; parallel, 0; 2/3 at 4.06 Å (0.3 μB on Cu), +4.7. With each relaxed and with the full k-points, this state lies 35 meV per Cu below parallel spins. The order that is lowest in the list was relaxed too, and ended clearly higher. The list leaves out the state without moments, which lies at +19.2.", "This order ends lower than in the list, after a relaxation that strains the crystal by up to 2.1% and shifts atoms by up to 0.13 Å.", "Band gap (rVV10): 0.28 eV, indirect. The least direct gap is 0.33 eV. That is in the zone of the magnetic cell, which is twice as large as the crystal's primitive cell and folds its bands."]}, "run_times": {"this_calculation": ["VASP, rVV10 single point, 8 runs (10 atoms, light settings): from 29 s (5×5×5 k-mesh) to 7.6 min (128 k-points, spin-polarised) on 16 vCPUs, summing to 16 min.", "VASP, rVV10 single point, 7 runs (20 atoms, 64 k-points, spin-polarised, light settings): 89 s to 3.2 min each on 32 vCPUs, summing to 15 min.", "The learned potential PET-OMat, finite-difference Hessian to precondition DFT's relaxation, 10 runs: from 8 s to 16 s (both of those: 20 atoms) on 4 vCPUs (AMD EPYC), summing to 1.9 min.", "VASP, rVV10 relaxation, 4 runs (10 atoms): from 4.3 min (144 k-points, 6 steps) to 9.2 min (432 k-points, spin-polarised, 4 steps) on 16 vCPUs (AMD EPYC), summing to 25 min.", "VASP, rVV10 relaxation, 6 runs (20 atoms, spin-polarised): from 4.4 min (36 k-points, 4 steps) to 33 min (72 k-points, 13 steps) on 32 vCPUs, summing to 73 min.", "VASP, rVV10 single point with band energies (20 atoms, 216 k-points, bands at 80 k-points, spin-polarised): 5.1 min on 32 vCPUs (AMD EPYC).", "Together these used 60 vCPU-hours."]}}